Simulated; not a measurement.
{"material": "TiB₂ on 4H-SiC(0001)", "family": "contacts to silicon carbide", "design": {"semiconductor": "4H-SiC", "face": "(0001)", "contact": "TiB2"}, "name": "TiB₂ on 4H-SiC(0001)", "semiconductor": "4H-SiC", "semiconductor_face": "(0001)", "contact": "TiB2", "contact_structure": "AlB₂ type", "contact_space_group": "P6/mmm", "spin": "none, so any magnetic order is left out", "terminating_element": null, "segregated_element": null, "method": "Periodic cells of alternating semiconductor and contact, each with two interfaces and its own orientation of the contact, which takes the strain. The learned potential PET-MAD chose each cell's endings and arrangement. Our DFT code then relaxed all but the semiconductor's middle in r²SCAN (PAW, 480 eV). A barrier joins r²SCAN's Fermi level to the bulk's HSE06 band edges through the electrostatic potential in that middle, with spin–orbit coupling in the valence edge. It is the named face's, and the interface energy is the mean of that face's and the opposite one's. The interface energy is against the bulk semiconductor and the strained contact, whose strain energy is the learned potential's, at the chemical potentials given, which are in the middle of any range that is left free, and against the pure element for any added atoms. That with no reservoir has each cell at the potentials that favour it least, of those that the two crystals allow. A relaxation has settled once its forces are under 0.12 eV/Å and the next step promises under 0.03 eV, or once they are under 0.35 eV/Å and two steps have gained under 0.03 eV.", "check_against_measurements": {"summary": "This method failed its comparison with measurements on such contacts. Against 8 published barriers of cleanly laid or reacted contacts on bare 6H-SiC, it was 0.39 eV off (root mean square), and 0.18 eV too high on average. Seven more, on oxygen-covered 3C-SiC, were 0.71 eV too low. Over all 15, the difference between two contacts was 0.51 eV off, which is worse than the 0.41 eV of predicting none, and had the right sign in only 12 of 23 pairs that differ by 0.2 eV or more. Most compounds, and interface energies, are unchecked. The calculated gaps are 0.11 to 0.14 eV under the measured ones in Hara's thesis (Kyoto University). So these values are this method's, and aren't known to be a real contact's.", "properties": {}}, "notes": ["with one cell, the barrier is that of the arrangement found, and another search could give a different one", "on this polar face the barrier is rough, as the potential's slope in the semiconductor's middle is followed in a straight line to the face", "every interface is clean and at 0 K; the search lets the outer 3 to 4 Å of each crystal mix, which for a reactive metal can take up most or all of the contact, as that may be only 11 Å thick", "the search is short and can miss the lowest arrangement, and the barriers have no image lowering or band bending", "the k-mesh is shifted to leave out the zone's centre, so states at a band's very edge aren't sampled; a negative barrier means that the Fermi level lies in the band, and its size is rough", "VASP supplied the band edges' small steps from the k-mesh to the true extrema, and the spin–orbit shift", "the search could add or remove outer atoms, so the element that meets the contact needn't be the one that usually ends this face"], "electron_barrier_eV": 0.88, "hole_barrier_eV": 2.26, "hse06_band_gap_eV": 3.14, "interface_energy_J_per_m2": 1.46, "interface_energy_with_no_reservoir_J_per_m2": 3.1, "values_are": "means over the cells", "cells_without_a_result": 0, "barrier_standard_error_eV": 0.27, "barrier_standard_error_is": "from the 0.27 eV by which such a contact's cells usually scatter", "chemical_potentials_against_the_elements_eV": {"Si": -0.36, "C": -0.36, "Ti": -1.68, "B": -0.84}, "cells": [{"contact_face": "(0001)", "contact_strains_percent": [1.7, 1.7], "area_angstrom2": 24.6, "formula": "C27B24Si27Ti15", "electron_barrier_eV": 0.88, "hole_barrier_eV": 2.26, "interface_energy_J_per_m2": 1.46, "rough_electron_barrier_at_the_opposite_face_eV": 0.22, "k_mesh": [6, 6, 1], "largest_force_eV_per_angstrom": 0.114, "relaxation_settled": true, "thickest_mixed_layer_angstrom": 0.0, "contact_atoms": 39, "contact_atoms_over_3.6_angstrom_from_the_semiconductors": 27, "structure_from_the_learned_potential": {"lattice_angstrom": [[0.0, 5.327, 0.0], [-4.614, -2.664, 0.0], [-1.53, -0.881, 37.147]], "species": ["Ti", "Ti", "Ti", "B", "B", "B", "B", "B", "B", "Ti", "Ti", "Ti", "C", "C", "C", "Si", "Si", "Si", "C", "C", "C", "Si", "Si", "Si", "C", "C", "C", "Si", "Si", "Si", "C", "C", "C", "Si", "Si", "Si", "C", "C", "C", "Si", "Si", "Si", "C", "C", "C", "Si", "Si", "Si", "C", "C", "C", "Si", "Si", "Si", "C", "C", "C", "Si", "Si", "Si", "C", "C", "C", "Si", "Si", "Si", "Ti", "Ti", "Ti", "B", "B", "B", "B", "B", "B", "Ti", "Ti", "Ti", "B", "B", "B", "B", "B", "B", "Ti", "Ti", "Ti", "B", "B", "B", "B", "B", "B"], "cartesian_positions_angstrom": [[-4.615, 0.885, -15.176], [-1.539, 0.885, -15.176], [-3.077, 3.549, -15.176], [-4.615, 2.661, -13.591], [-1.539, 2.661, -13.591], [-3.077, -0.003, -13.591], [-4.615, -0.89, -13.566], [-3.077, 1.774, -13.566], [-1.539, -0.89, -13.566], [-4.613, 0.885, -12.02], [-1.537, 0.885, -12.02], [-3.075, 3.549, -12.02], [-3.076, -0.002, -10.413], [-4.614, 2.662, -10.413], [-1.539, 2.662, -10.413], [-4.614, -0.89, -9.745], [-1.538, 4.437, -9.745], [-3.076, 1.773, -9.745], [-4.614, -0.89, -7.874], [-1.539, 4.438, -7.874], [-3.076, 1.774, -7.874], [-1.538, 0.886, -7.234], [-4.614, 0.886, -7.234], [-3.076, 3.549, -7.234], [-1.538, 0.887, -5.352], [-3.076, -1.776, -5.352], [-4.614, 0.887, -5.352], [-4.614, -0.889, -4.718], [-1.538, 4.439, -4.718], [-3.076, 1.775, -4.718], [-4.614, -0.888, -2.836], [-1.538, 4.44, -2.836], [-3.076, 1.776, -2.836], [-3.076, 0.0, -2.205], [0.0, 0.0, -2.205], [-1.538, 2.664, -2.205], [-3.076, 0.0, -0.312], [0.0, 0.0, -0.312], [-1.538, 2.664, -0.312], [-4.614, -0.888, 0.312], [-1.538, 4.44, 0.312], [-3.076, 1.776, 0.312], [-4.614, -0.888, 2.199], [-1.538, 4.44, 2.199], [-3.076, 1.776, 2.199], [-1.538, 0.888, 2.83], [-3.076, -1.776, 2.83], [-4.614, 0.888, 2.83], [-1.537, 0.889, 4.733], [-3.075, -1.774, 4.733], [-4.613, 0.889, 4.732], [-4.613, -0.887, 5.345], [-1.537, 4.441, 5.345], [-3.075, 1.777, 5.345], [-4.613, -0.886, 7.249], [-1.537, 4.441, 7.249], [-3.075, 1.778, 7.249], [-1.537, 2.666, 7.864], [-4.613, 2.666, 7.864], [-3.075, 0.002, 7.864], [-4.616, 2.664, 9.777], [-1.54, 2.665, 9.777], [-3.078, 0.001, 9.776], [-4.615, -0.888, 10.378], [-1.539, 4.44, 10.378], [-3.077, 1.776, 10.378], [-1.536, 2.666, 12.348], [-4.612, 2.666, 12.348], [-3.074, 0.002, 12.348], [-1.535, 0.892, 13.904], [-4.611, 0.892, 13.904], [-3.073, 3.555, 13.904], [-1.535, 4.442, 13.944], [-3.073, 1.779, 13.944], [-4.611, -0.885, 13.944], [-1.534, 2.667, 15.522], [-4.61, 2.667, 15.522], [-3.072, 0.004, 15.522], [-1.534, 0.892, 17.133], [-3.072, 3.555, 17.133], [-4.61, 0.892, 17.133], [-4.609, -0.885, 17.137], [-1.534, 4.442, 17.137], [-3.072, 1.779, 17.137], [-1.533, 2.668, 18.743], [-3.071, 0.004, 18.743], [-4.608, 2.668, 18.743], [-1.532, 0.892, 20.35], [-3.07, 3.556, 20.35], [-4.608, 0.892, 20.35], [-4.608, -0.885, 20.351], [-1.532, 4.443, 20.351], [-3.07, 1.779, 20.351]]}, "structure_relaxed_in_r2scan": {"lattice_angstrom": [[0.0, 5.327, 0.0], [-4.614, -2.664, 0.0], [-1.535, -0.884, 37.096]], "species": ["Ti", "Ti", "Ti", "B", "B", "B", "B", "B", "B", "Ti", "Ti", "Ti", "C", "C", "C", "Si", "Si", "Si", "C", "C", "C", "Si", "Si", "Si", "C", "C", "C", "Si", "Si", "Si", "C", "C", "C", "Si", "Si", "Si", "C", "C", "C", "Si", "Si", "Si", "C", "C", "C", "Si", "Si", "Si", "C", "C", "C", "Si", "Si", "Si", "C", "C", "C", "Si", "Si", "Si", "C", "C", "C", "Si", "Si", "Si", "Ti", "Ti", "Ti", "B", "B", "B", "B", "B", "B", "Ti", "Ti", "Ti", "B", "B", "B", "B", "B", "B", "Ti", "Ti", "Ti", "B", "B", "B", "B", "B", "B"], "cartesian_positions_angstrom": [[-4.613, 0.885, -15.146], [-1.537, 0.885, -15.146], [-3.075, 3.549, -15.146], [-4.613, 2.661, -13.566], [-1.537, 2.661, -13.566], [-3.075, -0.003, -13.566], [-4.613, -0.89, -13.548], [-3.076, 1.773, -13.548], [-1.538, -0.89, -13.548], [-4.613, 0.886, -12.005], [-1.537, 0.886, -12.005], [-3.075, 3.549, -12.005], [-3.076, -0.001, -10.403], [-4.614, 2.662, -10.403], [-1.539, 2.662, -10.403], [-4.614, -0.889, -9.762], [-1.539, 4.438, -9.762], [-3.077, 1.775, -9.762], [-4.614, -0.89, -7.876], [-1.538, 4.438, -7.876], [-3.076, 1.775, -7.876], [-1.538, 0.887, -7.241], [-4.614, 0.886, -7.241], [-3.076, 3.551, -7.241], [-1.537, 0.888, -5.351], [-3.076, -1.777, -5.351], [-4.614, 0.888, -5.351], [-4.613, -0.888, -4.721], [-1.538, 4.439, -4.721], [-3.075, 1.775, -4.721], [-4.614, -0.888, -2.836], [-1.538, 4.44, -2.836], [-3.076, 1.776, -2.836], [-3.076, 0.0, -2.205], [0.0, 0.0, -2.205], [-1.538, 2.664, -2.205], [-3.076, 0.0, -0.312], [0.0, 0.0, -0.312], [-1.538, 2.664, -0.312], [-4.614, -0.888, 0.312], [-1.538, 4.44, 0.312], [-3.076, 1.776, 0.312], [-4.614, -0.888, 2.199], [-1.538, 4.44, 2.199], [-3.076, 1.776, 2.199], [-1.538, 0.888, 2.83], [-3.076, -1.776, 2.83], [-4.614, 0.888, 2.83], [-1.539, 0.888, 4.724], [-3.077, -1.776, 4.724], [-4.614, 0.887, 4.724], [-4.615, -0.888, 5.348], [-1.538, 4.439, 5.348], [-3.076, 1.776, 5.348], [-4.613, -0.887, 7.237], [-1.538, 4.44, 7.237], [-3.076, 1.776, 7.237], [-1.538, 2.664, 7.867], [-4.614, 2.664, 7.867], [-3.076, 0.001, 7.867], [-4.612, 2.665, 9.756], [-1.536, 2.665, 9.756], [-3.074, 0.001, 9.756], [-4.612, -0.887, 10.391], [-1.536, 4.441, 10.391], [-3.074, 1.777, 10.391], [-1.534, 2.664, 12.38], [-4.61, 2.664, 12.38], [-3.072, 0.0, 12.38], [-1.533, 0.888, 13.923], [-4.609, 0.888, 13.923], [-3.071, 3.552, 13.923], [-1.535, 4.44, 13.944], [-3.073, 1.777, 13.944], [-4.611, -0.887, 13.944], [-1.534, 2.664, 15.554], [-4.61, 2.664, 15.554], [-3.072, 0.001, 15.554], [-1.534, 0.889, 17.143], [-3.072, 3.552, 17.143], [-4.61, 0.889, 17.143], [-4.611, -0.886, 17.149], [-1.535, 4.441, 17.149], [-3.073, 1.778, 17.149], [-1.535, 2.666, 18.747], [-3.073, 0.002, 18.747], [-4.611, 2.666, 18.747], [-1.534, 0.889, 20.343], [-3.072, 3.552, 20.343], [-4.609, 0.889, 20.343], [-4.611, -0.886, 20.348], [-1.535, 4.441, 20.348], [-3.073, 1.778, 20.348]]}}], "notes_on_the_results": {"notes": ["the search could add or remove atoms at the chemical potentials given, as if from a reservoir, and the interface energy includes what that gained; had the two crystals been their only source, with pure elements left over, the same cells would give 3.10 J/m², or less if those elements reacted in turn"]}, "run_times": ["structure search with the learned potential PET-MAD, 3 runs (93 to 210 atoms): 371 to 874 s each on 16 vCPUs (Intel Xeon).", "r²SCAN relaxation in our DFT code (93 atoms): 165 s on 16 vCPUs (Intel Xeon).", "r²SCAN single point in our DFT code (93 atoms): 249 s on 16 vCPUs (Intel Xeon)."]}